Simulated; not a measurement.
{"formula": "Al19CrO30", "space_group": "P1", "property": "refractive index and optical absorption", "method": {"name": "r²SCAN+U by independent particles, moved to HSE06's gap, without excitons, local fields, phonons or spin–orbit coupling", "program": "dft", "known_error": "We have no test on magnets, and in our tests on 54 other crystals with direct gaps over 1.2 eV, it missed the refractive index measured below the gap by 3% on average."}, "notes": ["In a magnet one shift for all transitions is crude, and those within an ion's own shell, which colour many such crystals, are missing.", "But for a few atoms, the crystal's cell is nearly 5 copies of a smaller one. The smaller cell's bands and phonon branches are folded into this one's zone, so a gap may be direct, or a state or mode lie at Γ, only by that folding.", "The onsets share the error of HSE06's gap. In our tests on 44 magnetic insulators of 3d metals, HSE06 missed the measured gap, mostly an edge of absorption, by 0.7 eV on average, and was usually too wide.", "Coordinates of k are in the reciprocal axes of the conventional cell.", "The remaining notes are on the crystal's structure and ground state.", "In our tests on oxides, the gap in r²SCAN with a U missed measured ones by 0.5 eV on average, and was about as often too wide as too narrow.", "r²SCAN+U can choose the wrong magnetic order, or give one to a crystal that really has none."], "caution": "Some of these results are doubtful; see the notes after them.", "values": {"refractive_index_at_long_wavelengths": 1.72, "electronic_permittivity": 2.95, "refractive_index_at_589_nm": 1.73, "refractive_index_at_589_nm_by_polarisation": {"at 31° from b": 1.72, "at 12° from a": 1.73, "at 17° from c": 1.73}, "birefringence_at_long_wavelengths": 0.01, "birefringence_at_589_nm": 0.011, "abbe_number": 86, "onset_of_direct_absorption_at_1_per_μm_eV": 5.92, "onset_above_band_gap_eV": 0.21, "onset_of_direct_absorption_at_10_per_μm_eV": 7.22, "direct_absorption_at_589_nm_per_μm": 0, "efficiency_of_an_ideal_solar_cell_0.5_μm_thick_by_direct_absorption_percent": 0.0}, "structure": {"cell": {"a": 4.771, "b": 5.141, "c": 19.774, "alpha": 85.64, "beta": 89.98, "gamma": 62.36}, "sites": [["Al", "1a", 0, 0, 0], ["Al", "1a", 0.0115, 0.9723, 0.857], ["Al", "1a", 0.0989, 0.7982, 0.2991], ["Al", "1a", 0.1137, 0.7684, 0.1588], ["Al", "1a", 0.1986, 0.598, 0.5979], ["Al", "1a", 0.2134, 0.5687, 0.4576], ["Al", "1a", 0.3126, 0.3681, 0.7563], ["Al", "1a", 0.3985, 0.1983, 0.1996], ["Al", "1a", 0.4147, 0.1693, 0.0596], ["Al", "1a", 0.4987, 0.9982, 0.4982], ["Al", "1a", 0.5133, 0.9687, 0.358], ["Al", "1a", 0.598, 0.8002, 0.7969], ["Al", "1a", 0.6133, 0.7686, 0.6566], ["Al", "1a", 0.6987, 0.5982, 0.0997], ["Al", "1a", 0.716, 0.5701, 0.9592], ["Al", "1a", 0.7986, 0.3982, 0.3987], ["Al", "1a", 0.8136, 0.3687, 0.2584], ["Al", "1a", 0.8985, 0.1979, 0.6976], ["Al", "1a", 0.9132, 0.1686, 0.5572], ["Cr", "1a", 0.2967, 0.4056, 0.8981], ["O", "1a", 0.0496, 0.2835, 0.478], ["O", "1a", 0.0724, 0.5447, 0.2403], ["O", "1a", 0.0786, 0.1446, 0.3398], ["O", "1a", 0.1331, 0.4225, 0.1184], ["O", "1a", 0.14, 0.022, 0.2178], ["O", "1a", 0.1581, 0.285, 0.9822], ["O", "1a", 0.2508, 0.8826, 0.0796], ["O", "1a", 0.2702, 0.1395, 0.8358], ["O", "1a", 0.2829, 0.7521, 0.9401], ["O", "1a", 0.3335, 0.0226, 0.715], ["O", "1a", 0.3384, 0.6253, 0.8142], ["O", "1a", 0.3621, 0.8833, 0.5774], ["O", "1a", 0.45, 0.483, 0.6772], ["O", "1a", 0.4723, 0.7446, 0.4394], ["O", "1a", 0.4785, 0.3444, 0.539], ["O", "1a", 0.5336, 0.6222, 0.3173], ["O", "1a", 0.5397, 0.2222, 0.4169], ["O", "1a", 0.5626, 0.4833, 0.1791], ["O", "1a", 0.6498, 0.0835, 0.2788], ["O", "1a", 0.6699, 0.3468, 0.0406], ["O", "1a", 0.6788, 0.945, 0.1405], ["O", "1a", 0.7408, 0.8243, 0.0179], ["O", "1a", 0.7509, 0.2208, 0.9178], ["O", "1a", 0.7611, 0.0844, 0.7772], ["O", "1a", 0.84, 0.6934, 0.8781], ["O", "1a", 0.8725, 0.9444, 0.6387], ["O", "1a", 0.878, 0.5453, 0.7384], ["O", "1a", 0.9334, 0.8222, 0.5165], ["O", "1a", 0.9393, 0.4225, 0.6161], ["O", "1a", 0.9622, 0.6835, 0.3784]], "relaxed_in": "r²SCAN+U (U = 1 eV on Cr)", "starting_structure": "a calculated one from the Materials Project"}, "ground_state": {"method": "r²SCAN+U", "program": "dft", "energy_above_hull_meV_per_atom": 5, "magnetic_order": "ferromagnetic", "kind_of_order_is_decided_in_this_method": false}, "notes_on_the_results": {"notes": ["Every transition is moved up by 1.57 eV, which makes the least direct gap 5.72 eV, as in HSE06. That is also its band gap, to within 0.02 eV.", "The transition across r²SCAN+U's least direct gap, at the zone-boundary point k = (0.5, 0, 0), is forbidden or nearly so: its Kane energy 2|p|²/m is under 0.01 eV. No transition at that point up to 3.0 eV higher has a mean Kane energy of 1 eV.", "Some polarisation reaches 1 per μm at 5.87 eV, but from 6.27 to 6.86 eV none does, and only at 6.97 eV do they all. The first polarisation lies at 45° from a and the last at 41° from b, 32° apart. In between, the strongest absorption falls back to 0.00 per μm, at 6.44 eV.", "Up to 13 eV, the mean ε₂, smoothed, has a peak of 0.60 at 7.6 eV.", "A weaker band lies below the main absorption, and the onset at 1 per μm may be either's.", "The remaining notes are on the crystal's structure and ground state.", "The magnetic order is undecided, since the lowest states are too close to rank with confidence.", "The gap depends on the order: in r²SCAN+U and on the same k-points, another state, with opposed spins and no net moment, has a gap that is 0.10 eV wider."]}, "run_times": {"this_property": ["HSE06 single point with band energies (50 atoms, 16 k-points, bands at 6 k-points, spin-polarised): 3.5 min on 16 vCPUs (AMD EPYC).", "r²SCAN+U single point with independent-particle optics, 2 runs (50 atoms, 96 k-points, spin-polarised): 3.3 min (1 k-point for the optics, 78 empty bands) and 78 min (116 empty bands) on 16 vCPUs (AMD EPYC).", "Together these used 23 vCPU-hours."]}}